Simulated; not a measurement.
{"formula": "Hf5Fe6Al", "space_group": "Immm", "property": "Bader charges", "method": {"name": "r²SCAN, with Bader's analysis of the density", "program": "our DFT code", "known_error": "In our tests on over 100 crystals, our DFT code's and VASP's mean charges of an element differed by 0.01 e in the median, and by about 0.3 e at most, in perchlorates, where our DFT code's match a calculation with all the electrons."}, "notes": ["Sites are numbered by element in the order of the structure's list, and are given only where an element's atoms differ by 0.05 e or more.", "A Bader charge is not an oxidation state: in a salt it's usually smaller, and in an alloy it also counts how the atoms share the space.", "Our own script averages the atoms' charges, and gives any maximum of the density on a bond between two like atoms of a non-metal or metalloid to those atoms.", "Electrons between the atoms, as in an electride, count as an atom's unless the density has a maximum there.", "The values leave out spin–orbit coupling.", "The remaining notes are on the crystal's structure and ground state.", "r²SCAN puts the magnetic metals Cr, Fe and Co too low in energy beside many of their compounds, so one that has been made can seem unstable, most of all where that element is among its competing phases."], "structure": {"cell": {"a": 4.341, "b": 6.168, "c": 13.073}, "sites": [["Hf", "2a", 0, 0, 0], ["Hf", "4i", 0, 0, 0.3417], ["Hf", "4j", 0.5, 0, 0.169], ["Fe", "4h", 0, 0.2523, 0.5], ["Fe", "8l", 0, 0.2499, 0.1663], ["Al", "2d", 0.5, 0, 0.5]], "relaxed_in": "r²SCAN", "starting_structure": "a guess, made by putting other elements into a known structure and scaling its cell"}, "values": {"mean_charges_e": {"Hf": 1.34, "Fe": -1.32, "Al": 1.24}, "charges_of_unlike_sites_e": {"Fe1": -1.36, "Fe2": -1.3}, "mean_basin_volumes_Å3": {"Hf": 13.2, "Fe": 16.7, "Al": 9.0}}, "ground_state": {"method": "r²SCAN", "program": "our DFT code", "energy_above_hull_meV_per_atom": 143, "magnetic_order": "none"}, "run_times": {"this_property": ["Our DFT code, r²SCAN single point with Bader charges (12 atoms, 480 k-points): 77 s on 4 vCPUs (Intel Xeon)."]}}